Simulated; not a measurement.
{"material": "amorphous Hf₅₇Al₃₇Zr₆ oxide", "family": "amorphous high-κ oxides", "design": {"base": "Hf", "second": "Al", "second_percent": 37, "third": "Zr", "third_percent": 6, "fourth": null, "fourth_percent": 0, "nitrogen": 0}, "nominal_atomic_percent": {"Al": 13.14, "Hf": 20.25, "O": 64.48, "Zr": 2.13}, "method": "One cell of this glass, which learned potentials quenched from the melt and DFT then relaxed. One cell's values scatter about the glass's. Springs kept the hot anions from pairing. So fast a quench leaves more disorder than a real glass has, and the composition may really crystallise or unmix. VASP then calculated the cells in r²SCAN+rVV10 at one k-point, without spin. A cell counts as relaxed if no force is over 0.15 eV/Å. A learned potential proposes how the ions follow a strain or a field, and directions in which it slides are pinned. That can leave one cell's modulus a fifth too high. The moduli are Voigt's averages, an upper bound. Neighbours are counted within 1.32 times the cation's usual distance to its three nearest anions, and their means are over the cations. The mean bond length averages each kind of bond's median. The formation energy is from the elements' crystals and molecules, whose runs had their own cutoff and k-meshes, with no correction. The electrons' responses are plain r²SCAN's. The spectrum is of independent electrons on a finer mesh, with the empty bands raised by HSE06's shift. Tauc's line is fitted where α is 30,000 to 200,000 per cm, and no gap is given where it ends well below the cells' lowest transitions. The index is at 633 nm, from ε∞ in a finite field, with that spectrum's dispersion.", "check_against_measurements": {"summary": "Against measurements on dense films and bulk glasses of oxides and oxynitrides, this method's mean error, and its root-mean-square error in a change, were: density 1% low and 5% (45 cases); Young's modulus 18% low and 21% (29 cases); index 1% high and 3% (34 cases); dielectric constant κ 3% low and 37% (76 cases); Tauc gap 13% low and 23% (31 cases, and 1 with no value). Over amorphous materials of all sorts, they were 1% high and 2% for 50 bond lengths, and 1% high and 13% for 53 coordination numbers. No formation energy or thermal conductivity was compared.", "properties": {"density": {"bar": "met", "least_change_taken_as_resolved": "12%"}, "Young's modulus": {"bar": "missed, with an error in a change of 21% (23% among films), against a bar of 11% and 64% for predicting no change", "least_change_taken_as_resolved": "26%"}, "refractive index": {"bar": "missed, with an error in a change of 4.1% among films, against a bar of 3.5% and 19% for predicting no change", "least_change_taken_as_resolved": "7%"}, "dielectric constant κ": {"bar": "missed, with an error in a change of 37% (45% among films), against a bar of 15% and 90% for predicting no change", "least_change_taken_as_resolved": "57%"}, "Tauc gap": {"bar": "missed, with an error in a change of 23%, against a bar of 9% and 39% for predicting no change", "least_change_taken_as_resolved": "26%"}, "mean bond length": {"bar": "missed, with an error in a change of 2.7% among films, against a bar of 2% and 22% for predicting no change", "least_change_taken_as_resolved": "4%"}, "mean coordination number": {"bar": "missed, with an error in a change of 13% (15% among films), against a bar of 10% and 69% for predicting no change", "least_change_taken_as_resolved": "17%"}}}, "atoms_in_the_cell": {"Al": 12, "Hf": 20, "O": 62, "Zr": 2}, "density_g_per_cm3": 7.571, "youngs_modulus_gpa": 167.275, "mean_coordination": 5.912, "mean_bond_length_angstrom": 2.025, "formation_energy_ev_per_atom": -3.574, "static_dielectric_constant": 16.398, "refractive_index": 1.994, "tauc_gap_ev": 5.687, "bulk_modulus_gpa": 158.584, "shear_modulus_gpa": 63.161, "electronic_dielectric_constant": 3.875, "hse06_gap_between_levels_at_gamma_ev": 5.462, "failures": [], "structure_from_the_learned_potential": {"cubic_cell_side_angstrom": 10.375, "positions_angstrom": {"Al": [[4.637, 0.736, 1.295], [10.12, 5.935, 0.318], [1.109, 10.33, 9.68], [6.323, 3.114, 10.226], [9.179, 2.018, 3.121], [7.754, 6.88, 5.264], [5.227, 10.313, 3.785], [10.021, 9.91, 2.307], [9.409, 2.695, 6.293], [8.228, 4.633, 2.983], [10.091, 6.123, 6.747], [8.415, 9.897, 5.061]], "Hf": [[4.468, 5.598, 5.365], [1.032, 3.479, 8.311], [2.92, 1.995, 4.961], [2.348, 8.673, 1.565], [0.973, 4.327, 4.751], [5.776, 9.068, 6.607], [5.607, 3.425, 3.064], [2.883, 5.807, 2.033], [7.465, 9.645, 1.032], [2.506, 8.593, 4.864], [8.623, 8.043, 8.385], [4.907, 8.214, 9.642], [1.854, 2.654, 1.229], [2.225, 7.447, 8.011], [8.07, 0.749, 8.013], [3.91, 4.642, 8.976], [5.745, 2.869, 6.756], [0.833, 0.281, 6.776], [4.049, 0.996, 8.635], [7.084, 5.953, 0.661]], "O": [[5.42, 2.466, 1.266], [3.243, 7.048, 6.119], [1.107, 5.264, 3.024], [2.027, 5.299, 8.154], [2.82, 4.319, 0.637], [6.663, 10.111, 4.857], [8.673, 6.669, 9.908], [10.208, 4.374, 6.704], [7.829, 4.003, 0.295], [7.455, 1.75, 9.71], [1.161, 2.339, 6.336], [3.917, 6.696, 8.819], [8.914, 8.556, 1.924], [7.893, 9.615, 9.485], [9.093, 5.7, 1.824], [9.351, 0.373, 3.739], [0.586, 6.374, 5.21], [2.884, 7.39, 3.314], [4.072, 1.732, 6.602], [7.657, 2.951, 3.048], [3.762, 7.292, 0.941], [9.621, 2.293, 8.204], [9.73, 3.051, 4.526], [6.013, 7.057, 5.42], [6.387, 7.871, 8.289], [2.867, 2.917, 8.653], [8.608, 5.67, 4.306], [0.973, 6.929, 1.188], [1.384, 8.724, 6.563], [1.951, 0.25, 5.015], [0.862, 8.79, 3.254], [2.846, 4.131, 5.376], [0.178, 7.08, 8.168], [4.875, 4.732, 7.172], [0.919, 10.099, 1.086], [0.112, 4.362, 9.964], [6.073, 0.627, 7.53], [4.339, 9.379, 5.045], [0.79, 1.833, 10.03], [3.686, 9.968, 2.42], [9.296, 0.782, 6.18], [4.681, 1.701, 3.871], [4.169, 9.26, 7.903], [5.272, 2.815, 8.818], [5.577, 4.939, 10.197], [6.624, 5.2, 2.468], [10.11, 9.885, 8.49], [3.195, 1.365, 0.429], [2.064, 2.675, 3.25], [2.199, 8.756, 9.739], [6.403, 7.859, 0.693], [7.674, 2.631, 6.724], [5.096, 10.234, 10.161], [10.19, 2.855, 1.893], [5.811, 3.948, 5.029], [6.106, 0.087, 2.237], [2.104, 0.529, 8.274], [8.774, 8.184, 4.574], [8.878, 0.796, 1.373], [8.424, 6.612, 6.861], [4.2, 4.945, 3.28], [7.927, 9.271, 6.824]], "Zr": [[9.231, 2.527, 0.059], [10.091, 7.022, 3.252]]}}, "structure_relaxed_by_dft": {"cubic_cell_side_angstrom": 10.359, "positions_angstrom": {"Al": [[4.638, 0.738, 1.291], [10.112, 5.933, 0.306], [1.103, 10.324, 9.666], [6.31, 3.113, 10.217], [9.152, 1.993, 3.09], [7.745, 6.856, 5.25], [5.214, 10.292, 3.784], [10.007, 9.889, 2.31], [9.385, 2.688, 6.277], [8.239, 4.604, 2.975], [10.091, 6.109, 6.743], [8.397, 9.873, 5.055]], "Hf": [[4.46, 5.583, 5.356], [1.036, 3.471, 8.287], [2.915, 1.983, 4.951], [2.346, 8.677, 1.562], [0.965, 4.315, 4.745], [5.757, 9.037, 6.591], [5.6, 3.424, 3.067], [2.881, 5.806, 2.023], [7.448, 9.626, 1.022], [2.486, 8.576, 4.86], [8.61, 8.026, 8.369], [4.897, 8.205, 9.635], [1.853, 2.645, 1.218], [2.231, 7.436, 7.994], [8.037, 0.743, 7.997], [3.906, 4.637, 8.97], [5.729, 2.868, 6.753], [0.819, 0.28, 6.764], [4.033, 0.994, 8.623], [7.081, 5.942, 0.679]], "O": [[5.397, 2.461, 1.267], [3.245, 7.043, 6.115], [1.118, 5.265, 3.02], [2.017, 5.288, 8.126], [2.832, 4.31, 0.633], [6.648, 10.091, 4.857], [8.659, 6.663, 9.899], [10.18, 4.36, 6.683], [7.818, 4.001, 0.3], [7.439, 1.748, 9.697], [1.154, 2.34, 6.309], [3.903, 6.679, 8.82], [8.91, 8.535, 1.908], [7.868, 9.596, 9.463], [9.09, 5.685, 1.813], [9.338, 0.358, 3.741], [0.608, 6.365, 5.213], [2.876, 7.392, 3.297], [4.054, 1.741, 6.6], [7.635, 2.933, 3.03], [3.763, 7.299, 0.938], [9.604, 2.285, 8.182], [9.7, 3.036, 4.504], [6.007, 7.05, 5.411], [6.374, 7.852, 8.273], [2.87, 2.909, 8.63], [8.615, 5.651, 4.295], [0.981, 6.926, 1.177], [1.363, 8.709, 6.558], [1.939, 0.244, 5.012], [0.862, 8.781, 3.245], [2.846, 4.123, 5.359], [0.183, 7.066, 8.166], [4.864, 4.73, 7.16], [0.918, 10.115, 1.095], [0.113, 4.356, 9.943], [6.044, 0.618, 7.519], [4.323, 9.361, 5.044], [0.79, 1.841, 10.001], [3.685, 9.972, 2.43], [9.266, 0.78, 6.168], [4.69, 1.7, 3.89], [4.141, 9.23, 7.894], [5.265, 2.812, 8.809], [5.569, 4.93, 10.192], [6.631, 5.191, 2.483], [10.084, 9.871, 8.481], [3.191, 1.345, 0.406], [2.08, 2.664, 3.23], [2.199, 8.765, 9.736], [6.392, 7.849, 0.702], [7.656, 2.623, 6.719], [5.112, 10.221, 10.147], [10.178, 2.861, 1.888], [5.807, 3.946, 5.026], [6.102, 0.086, 2.238], [2.09, 0.534, 8.254], [8.76, 8.166, 4.567], [8.86, 0.807, 1.39], [8.421, 6.596, 6.844], [4.201, 4.943, 3.267], [7.913, 9.252, 6.812]], "Zr": [[9.214, 2.529, 0.049], [10.069, 7.01, 3.239]]}}, "run_times": ["melt and quench on the learned potential PET-MAD-S 1.6 (with VASP's single points, to correct its pressure), 6 runs (96 to 104 atoms): 3,709 to 7,655 s each on 4 vCPUs (AMD EPYC, Intel Xeon).", "r²SCAN+rVV10 relaxation in VASP, 6 runs (96 to 104 atoms): 221 to 781 s each on 16 vCPUs (AMD EPYC, Intel Xeon).", "r²SCAN response to a field in VASP, 4 runs (96 to 104 atoms): 679 to 1,730 s each on 16 vCPUs (AMD EPYC, Intel Xeon).", "r²SCAN+rVV10 force constants in VASP, 4 runs (96 to 104 atoms): 613 to 805 s each on 16 vCPUs (AMD EPYC, Intel Xeon).", "r²SCAN+rVV10 elastic constants in VASP, 6 runs (96 to 104 atoms): 943 to 1,498 s each on 16 vCPUs (AMD EPYC).", "HSE06 levels in VASP, 4 runs (96 to 104 atoms): 176 to 244 s each on 16 vCPUs (AMD EPYC).", "r²SCAN optical spectrum in VASP, 4 runs (96 to 104 atoms): 468 to 826 s each on 16 vCPUs (AMD EPYC, Intel Xeon)."]}